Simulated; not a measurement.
{"formula": "SnSb4Te7", "space_group": "P-3m1", "property": "electronic permittivity and Born charges", "method": {"name": "HSE06 perturbation theory, with the ions held, on the structure from r²SCAN+rVV10", "program": "dft", "known_error": "In our tests of HSE06 on 19 crystals without moments, the electronic permittivity was typically 2% from the measured one, and at worst 35% too low."}, "notes": ["The structure's stability wasn't tested in HSE06.", "The remaining notes are on the crystal's structure and ground state.", "The ground state's two gaps alone don't show whether spin–orbit coupling has inverted the bands.", "Without spin–orbit coupling, a narrow gap in r²SCAN+rVV10 of a compound of Sb, Te, Hg or Tl can be too wide as well as too narrow.", "With spin–orbit coupling a gap in r²SCAN+rVV10 is usually too narrow, unless the bands are inverted, so it needn't be nearer the real one than the gap without."], "caution": "Some of these results are doubtful; see the notes after them.", "values": {"electronic_permittivity": null, "refractive_index": null, "principal_refractive_indices": null, "birefringence": null, "reflectance_below_the_gap": null, "electronic_polarisability_Å3_per_formula_unit": null, "electronic_permittivity_tensor": null, "born_charges_e": null}, "structure": {"cell": {"a": 4.316, "c": 24.254}, "sites": [["Sn", "1a", 0, 0, 0], ["Sb", "2d", "1/3", "2/3", 0.1598], ["Sb", "2d", "1/3", "2/3", 0.4191], ["Te", "1b", 0, 0, 0.5], ["Te", "2c", 0, 0, 0.2286], ["Te", "2d", "1/3", "2/3", 0.6505], ["Te", "2d", "1/3", "2/3", 0.9221]], "relaxed_in": "r²SCAN+rVV10", "starting_structure": "a calculated one from the Alexandria database"}, "ground_state": {"method": "r²SCAN+rVV10", "program": "dft", "energy_above_hull_meV_per_atom": 0, "magnetic_order": "none"}, "notes_on_the_results": {"notes": ["The numbers that follow are only as calculated, and are too unsure to count as results. The response to a field didn't converge with the k-points of our usual mesh, and no finer one was run.", "Electronic permittivity ε∞, with the ions held: 35.43 in the plane of a and b and 24.26 along c, with a mean of 31.71. Well below the gap and above the vibrations, the mean gives a refractive index of 5.631, and the birefringence is 1.026, with the lower index for a field along c.", "Born charges in e, as means over directions, with their range over an element's sites: Sn +6.07, Sb +7.44 to +7.72, Te −6.57 to −4.11.", "Where the gap without exact exchange is narrow or closed, as it is here, HSE06's electronic permittivity can be far off.", "Spin–orbit coupling more than halves the gap in r²SCAN+rVV10, so these values, which leave it out, may be far off.", "The remaining notes are on the crystal's structure and ground state.", "Learned potentials relaxed some other structures of this formula and put them higher, and DFT didn't calculate them, so one may still be lower."]}, "run_times": {"this_property": ["HSE06 single point (12 atoms, 25 k-points): 16 s on 16 vCPUs (AMD EPYC).", "HSE06 DFPT permittivity and Born charges with their ground state (12 atoms, 25 k-points): 8.1 min on 32 vCPUs (Intel Xeon).", "Together these used 4.4 vCPU-hours."]}}